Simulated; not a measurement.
{"formula": "La5Sn3As", "space_group": "P6_3/mcm", "property": "optical response and colour of a metal", "method": {"name": "r²SCAN", "program": "dft", "known_error": "In our tests on 21 metals, its reflectance near 633 nm missed the measured one by 4 percentage points in the median, but by 19 to 28 in copper, TiN and AuAl₂, and in an earlier test by 38 in VN."}, "notes": ["The spectrum is that of independent particles, without local fields or spin–orbit coupling. The free electrons' damping isn't calculated, but taken as 0.1 eV. The transitions between bands are smeared by 0.1 eV, and their lifetimes, which would smooth peaks and dips, are left out.", "A reflectance is a flat surface's at normal incidence, and the colour is that of its mirror reflection in daylight. They and ε are means over polarisations. The film is free-standing and has that mean ε, and the sunlight is AM1.5G. The sphere is far smaller than the wavelength, and a value for a range is a mean over photon energy. The dip is the lowest clear local minimum from 390 to 750 nm, and its place is only rough.", "r²SCAN misplaces the f levels of La, so the transitions from or to them are unreliable."], "caution": "Some of these results are doubtful; see the notes after them.", "values": {"unscreened_plasma_energy_of_free_electrons_eV": null, "polarisation_of_plasmon_and_onset": "none, as they are those of the mean ε", "lowest_plasmon_eV": null, "interband_onset_eV": null, "reflectance_percent": {"450 nm": 42, "550 nm": 47, "633 nm": 44, "650 nm": 43}, "permittivity_at_633_nm": {"ε1": 9.3, "ε2": 15}, "dip_in_reflectance": {"wavelength_nm": 700, "reflectance_percent": 42}, "interband_ε2": {"0.5 eV": 25, "0.75 eV": 28, "1 eV": 27, "1.25 eV": 16, "1.5 eV": 14, "2 eV": 16, "3 eV": 11, "5 eV": 9.2}, "colour_CIELAB": {"L*": 73, "a*": -3, "b*": 4, "C*": 5}, "sunlight_absorbed_by_an_opaque_piece_percent": 54, "daylight_through_a_10_nm_film_percent": 28, "width_of_hyperbolic_range_eV": 0.0, "absorption_of_a_small_sphere_in_water_um2_per_um3": {"400 to 700 nm": 15, "700 to 1350 nm": 5.8}, "mean_interband_ε2_from_800_to_2500_nm": 22}, "structure": {"cell": {"a": 9.617, "c": 7.372}, "sites": [["La", "4d", "1/3", "2/3", 0], ["La", "6g", 0.2432, 0, 0.25], ["Sn", "6g", 0.5988, 0, 0.25], ["As", "2b", 0, 0, 0]], "relaxed_in": "r²SCAN", "starting_structure": "a guess, made by putting other elements into another crystal's structure, and relaxing or resizing it with learned potentials"}, "ground_state": {"method": "r²SCAN", "program": "dft", "energy_above_hull_meV_per_atom": 28, "magnetic_order": "none"}, "notes_on_the_results": {"notes": ["In this method it is a semimetal, whose few free carriers depend on how the Fermi level is smeared. Their plasma energy comes out about 0.6 eV (0.5 across c and 0.8 along c), which is too rough to count as a value, and the plasmon gets none either.", "Up to 8 eV, the mean ε₂ of the transitions between bands has local peaks of 29 at 0.8 eV, 17 at 2.2 eV and 12 at 4.3 eV. It is already over 1 at 0.3 eV, the lowest energy that is looked at, so no onset is given.", "At 633 nm, depending on the polarisation, it reflects 43% across c and 46% along c, a contrast of 4 points by the unrounded values.", "The absorption of a small sphere of it in water has no strong, clear peak between 0.5 and 5 eV, but rises to 58 μm² per μm³ by 5 eV. The sphere's plasmon needs ε₁ near −3.5 and a small ε₂.", "From 4.20 eV to 4.46 eV, ε₁ is negative for one polarisation and positive for another, and that is the widest of several such stretches. But to count as hyperbolic it has to be larger in size than ε₂ in both, and no such range is 0.05 eV wide. Within that stretch it comes nearest at 4.30 eV, where ε is 2.3 + 13i across c and −1.9 + 11i along c.", "The remaining notes are on the crystal's structure and ground state.", "The ground state's bands, in r²SCAN, touch or overlap only slightly, and that functional can close a real gap."]}, "run_times": {"this_property": ["r²SCAN single point with independent-particle optics (18 atoms, 150 k-points, 390 bands, k·p interpolation between the k-points): 5.7 min on 4 vCPUs (AMD EPYC)."]}}